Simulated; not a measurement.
{"formula": "Zr4FeAg", "space_group": "P4/mcc", "property": "magnetocrystalline anisotropy and orbital moments", "method": {"name": "r²SCAN with spin–orbit coupling, in the projected form, by second variation, summed by tetrahedra", "program": "dft", "known_error": "On 20 ferromagnetic metals in our tests, given their measured structures and orders, it had the measured easy direction for 16 and the anisotropy constant within a factor of two for 10, but another order can reverse its sign. r²SCAN has no unique form for spins that can tilt. On 60 random magnets with small cells, in the DFT code but with smearing, older PAW data and coarser k-meshes, the spin–orbit part in its multicollinear form, which we trust less, differed from the projected form's by a median of 21%, and had the other sign for 6. In the projected form, second variation came within 10% of self-consistent runs for 56 of the 58 of those that had both."}, "notes": ["The anisotropy is for 0 K, and includes the dipolar energy. We haven't tested the orbital moments against measurements.", "The remaining notes are on the crystal's structure and ground state.", "r²SCAN puts the magnetic metals Cr, Fe and Co too low in energy beside many of their compounds, so one that has been made can seem unstable, most of all where that element is among its competing phases.", "r²SCAN can give a metal moments that are too large, or that the real one lacks, and can choose the wrong order."], "structure": {"cell": {"a": 6.553, "c": 5.65}, "sites": [["Zr", "8m", 0.147, 0.3138, 0], ["Fe", "2a", 0, 0, 0.25], ["Ag", "2c", 0.5, 0.5, 0.25]], "relaxed_in": "r²SCAN", "starting_structure": "a guess, made by putting other elements into a known structure and scaling its cell"}, "values": {"anisotropy_constant_MJ_per_m3": -0.087, "anisotropy_energy_meV_per_magnetic_atom": -0.066, "easy_plane_at_right_angles_to": "c", "direction_is_clear_of_the_k_point_error": true, "orbital_moments_μB": {"spins along c": {"Fe": 0.018}, "spins along a": {"Fe": 0.02}}}, "ground_state": {"method": "r²SCAN", "program": "dft", "energy_above_hull_meV_per_atom": 94, "magnetic_order": "antiferromagnetic"}, "notes_on_the_results": {"notes": ["In the calculated order, spins are opposed in all of the Fe–Fe pairs at 2.83 Å. The real crystal's pattern can be another.", "Spin–orbit coupling is added to the collinear state by second variation. In r²SCAN the spin moments within atomic spheres are Fe ±1.14 μB.", "The spins lie in the plane at right angles to c. Along c they cost 0.066 meV per magnetic atom more, so K = −0.087 MJ/m³, to within about 0.001 from the k-points and how they are summed.", "In meV per magnetic atom, the energy along a less that along c is made of −0.062 from spin–orbit coupling in second variation with smearing, +0.001 from removing the smearing and −0.005 from the dipolar fields between the atoms (without a sample's shape). Half the change in each element's spin–orbit energy is Zr −0.008, Fe −0.047, Ag −0.007. That splits what two elements cause together equally between them, and would add up to the first part if second order were exact.", "Orbital moments are means over a site's atoms, projected on orthogonalised (Löwdin) atomic orbitals, in second variation, and positive where parallel to the atom's spin.", "The dipolar part is summed over the spin density of the run without spin–orbit coupling. It leaves out each atom's field on itself, taking an atom to be all the points that lie nearest to it. With touching spheres as the atoms, it would be −0.004 meV per magnetic atom, in place of −0.005.", "In its projected form, r²SCAN sees the spin density only along the direction that is being tested, so a tilt of the spins away from that direction has no exchange field.", "The finest k-mesh has 864 points. The directions' energies are summed on it by tetrahedra, which have no smearing but converge more slowly with the k-mesh. The density, the spin and orbital moments and the elements' shares have a Gaussian smearing of 0.1 eV. The PAW data and the cutoff, of 561 eV, are the defaults of the DFT code."]}, "run_times": {"this_property": ["r²SCAN single point (24 atoms, 108 k-points, spin-polarised): 67 s on 8 vCPUs (Intel Xeon).", "NumPy and SciPy, dipolar sum over the spin density: 18 s on 8 vCPUs (Intel Xeon).", "r²SCAN single point with force-theorem magnetic anisotropy, continued from the converged state (24 atoms, 108 k-points, 864-point k-mesh for the non-self-consistent bands, spin-polarised): 7.0 min on 8 vCPUs (Intel Xeon).", "Together these used 68 vCPU-minutes."]}}